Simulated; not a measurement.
{"fragment": "MoI4", "formula": "MoI4", "covered_by": "C2H5*, 4 in the cell, or 3.6 a nm²", "face": "Mo(110)", "about": "Part of a network of reactions for the thermal atomic layer deposition of Mo on itself. The slab was cut from the crystal at rev-vdW-DF2's lattice (a = 3.149 Å), and is 6.7 Å thick, with its lowest 50% of atoms held. In rev-vdW-DF2's tests of this slab with Cl, CO and an adatom, a finer k-mesh than the energies' moved an energy of adsorption by up to 0.03 eV (1.5%), a wider cell (where the site was the same) by 0.02 eV (0.8%), and more held layers by 0.02 eV (0.9%), where the percentages are of those energies' mean size. ", "method": "Plane-wave PAW DFT in our DFT code. rev-vdW-DF2 made the structures and vibrations, from starts that learned potentials proposed, and r²SCAN+rVV10, optB88-vdW and RPBE are single points on those structures. optB88-vdW is close kin to rev-vdW-DF2, so their agreement shows little. RPBE has no dispersion, so it binds large fragments too weakly, to the slab and to each other. A star marks what is adsorbed. Energies are electronic, with no zero-point energy unless they say so. PET-MAD ran with D3 dispersion. The slab is Mo64, with its lowest 32 atoms held, in a cell of 1.12 nm² by 25 Å, with a dipole correction. Its k-mesh is 2×2 shifted for structures and 3×3 for energies, which are extrapolated from a Gaussian smearing of 0.2 eV. Each energy had a search for lower electronic states. rev-vdW-DF2's also tested for a magnet, and the other methods have spin only where it found one. In a bond or a structure the slab's atoms are marked (s) and the layer's (l), and z is from the slab's highest atom under the layer alone. Atoms count as bonded within 1.22 times the sum of their covalent radii plus 0.1 Å, and hollows of different stacking aren't told apart. Wavenumbers are with the slab held still, so by the reduced mass the stretch of a bond to one of its atoms is too low, by up to about half where that atom is much the lighter. The layer is held still too, so the stretch of a heavy atom's bond to one of its light atoms can be several times too low. The layer's copies are spectators, and whatever the equation names is added to them. Every structure has that same count, which stay whole on the slab but are arranged anew, and its energy is taken against the layer alone, as its own search arranged it, which needn't be the lowest way. What is added can squeeze the spectators into the rest of a small cell, which can cost more than on a wide face at this coverage. Only a metal atom that is added, bare or in a complex, may bond to spectators, and not if one of its ligands is their like. Any other bond to one counts as another species, and so as another step. Whether such a layer would form, or last at a process's temperature, isn't tested here.", "the_layer_alone_in_rev-vdW-DF2": {"copies_by_their_bonds": {"C to 1 Mo; C to 3 Mo; H to 1 Mo (×3)": 4}}, "known_errors": ["Against 9 binding energies of H, O and small molecules on Ru, Rh and Ir, derived from measurements, the mean absolute error was 0.33 eV (29% of the mean size) in rev-vdW-DF2, 0.49 (43%) in r²SCAN+rVV10, 0.33 (29%) in optB88-vdW and 0.29 (25%) in RPBE. In rev-vdW-DF2, all of them were too strong. RPBE's error is mostly that of NH₃ and two alkanes, which it binds too weakly or not at all. In rev-vdW-DF2, 7 differences between them of over 0.2 eV (0.61 on average) were 25% off, and 100% had the right sign. So rev-vdW-DF2 missed our pass mark (0.2 eV and 25%, with differences under 50% off and 85% right in sign). Trends between faces are barely tested. No measured case had a halogen, a precursor or a large ligand, or was on Mo or a compound.", "In all 26 whole reactions that were checked against tabulated enthalpies (of metal halides, carbonyls and RuO₄), all four methods put the way from the gaseous precursor to the film too far uphill, by a mean 1.6 to 1.9 eV a molecule (47% to 57% of the mean size). Their spread doesn't show this error, and how it's shared among the steps is unknown.", "That check is of clean faces. Among spectators only two values were checked, water's binding among O on Ru and CO's barrier to burning among O on Rh (with 0.44 of a layer, against the measured 0.5), and the mean absolute error was 0.18 eV (20% of the mean size) in rev-vdW-DF2, 0.33 (37%) in r²SCAN+rVV10, 0.18 (21%) in optB88-vdW and 0.27 (30%) in RPBE. These are too few for a pass.", "A lower arrangement may exist. A fragment that is no step's reactant has seldom had such a start.", "Of 161 random states and tops on covered faces, a search twice as long from another seed found one lower by over 0.1 eV for 29 (18%), by 1.12 eV at most, and only a higher one for 25. It found one for 1 of the 2 that had none.", "In 14 random cases with no spin in the narrower cells, VASP's r²SCAN+rVV10 gave the saddles' heights over their two ends within 0.008 eV of this program's on average (1.0% of their mean size), and 0.04 eV at worst."], "search": "The learned potential PET-MAD relaxed 56 starts, and then 32 changes to the lowest. The starts brought the free molecule down onto the layer or into a hole in it, so a lower form may lie behind a barrier. Some were set aside, as a spectator broke up (9 starts); it broke up (4 starts). Another learned potential relaxed the lowest again. DFT relaxed 5 of the proposed structures.", "reaction": "MoI4(g) → MoI4*", "its_energy_eV": {"covered": {"rev-vdW-DF2": -5.27, "r²SCAN+rVV10": -5.46, "optB88-vdW": -5.17, "RPBE": -2.29, "range": "3.17 eV, 70% of their mean size (0.29 eV without RPBE)", "signs": "agree"}}, "entrance": "PET-MAD pressed the molecule through the layer onto the slab and lifted it off in several ways, and DFT relaxed only the highest point of the lowest one or two, with the height of its centre held and springs that keep its bonds from stretching far, which can raise it. A point whose layer then moved by over 0.8 Å is passed over, so the easiest way in may be lower. It lay 4.7 Å from the slab, and at -0.28 eV against the free molecule in rev-vdW-DF2. So no clear barrier over the gas was seen, but the potential may hide one further in.", "in_rev-vdW-DF2": {"bonded": "Mo to 4 Mo; I to 1 Mo; I to 3 Mo (×2)", "bonds_to_the_slab_Å": {"Mo1–Mo(s)": [2.56, 2.57, 2.8, 3.13], "I2–Mo(s)": [2.86], "I3–Mo(s)": [2.83, 2.87, 3.19], "I5–Mo(s)": [2.83, 2.89, 3.23]}, "own_bonds_Å": {"Mo1–I2": 2.83, "Mo1–I3": 2.9, "Mo1–I4": 2.8, "Mo1–I5": 2.89}, "bader_charge_e": -1.13, "bader_charges_e": {"Mo1": 0.47, "I2": -0.38, "I3": -0.35, "I4": -0.52, "I5": -0.34}, "work_function_eV": {"the_layer_alone": 3.19, "with_it": 4.41}, "wavenumbers_cm-1": "36 43 46 63 80 81 89 93 101 107 111 123 149 169 200", "to_the_nearest_spectators_Å": ["I5–H(l) 2.73", "I2–H(l) 2.78", "Mo1–H(l) 2.79"], "structure_Å": "Mo1 0.00 0.00 1.94; I2 -2.20 1.57 2.76; I3 -2.04 -2.02 2.33; I4 0.97 -0.61 4.49; I5 1.25 2.57 2.37; Mo(s) -0.64 -1.46 -0.06; Mo(s) -1.63 1.16 -0.02; Mo(s) 2.01 -1.38 -0.03; Mo(s) 1.16 1.11 -0.06; Mo(s) -2.47 -4.06 -0.09; Mo(s) -3.45 -1.40 -0.09; Mo(s) 0.24 3.70 -0.09; Mo(s) 2.93 3.74 -0.12; H(l) 3.27 4.32 1.84; H(l) -2.32 4.23 1.92; H(l) 2.28 -1.59 1.97"}, "notes": ["On the clean face it relaxed to MoI2* + 2 I*."], "doubts": ["Some of these results are doubtful; see the notes after them."], "notes_on_the_results": {"doubts": ["In rev-vdW-DF2 1 of 5 starts of MoI4* didn't stay as they were. The lowest of those became MoI3* + I*, 0.10 eV above the given state, which may be short-lived.", "On PET-MAD 13 of 56 starts of MoI4* broke up, so it may split where it reaches the slab, as most of those starts put it in a ready hole in the layer. Its state is only the lowest that stayed whole."]}, "run_times": ["a search for a fragment's layers with the learned potential PET-MAD (141 atoms): 2,968 s on 16 vCPUs (AMD EPYC).", "anneals by molecular dynamics, and relaxations with a learned potential, and not DFT (92 atoms): 131 s on one shared H100.", "relaxations with a learned potential, and not DFT, 2 runs (92 to 97 atoms): 2 s each on one shared H100.", "rev-vdW-DF2 relaxation of a slab in our DFT code, 9 runs (92 to 97 atoms): 65 to 588 s each on 16 vCPUs (AMD EPYC, Intel Xeon).", "rev-vdW-DF2 single point on a slab in our DFT code, with a search for lower electronic states, 6 runs (92 to 97 atoms): 41 to 392 s each on 16 vCPUs (AMD EPYC, Intel Xeon).", "a search for a fragment's poses with the learned potential PET-MAD (69 atoms): 410 s on 16 vCPUs (AMD EPYC).", "a search for a fragment's poses among spectators with the learned potential PET-MAD (97 atoms): 840 s on 16 vCPUs (Intel Xeon).", "r²SCAN+rVV10 single point on a slab in our DFT code, with a search for lower electronic states, 4 runs (92 to 97 atoms): 149 to 639 s each on 16 vCPUs (AMD EPYC, Intel Xeon).", "optB88-vdW single point on a slab in our DFT code, with a search for lower electronic states, 4 runs (92 to 97 atoms): 62 to 1,202 s each on 16 vCPUs (AMD EPYC, Intel Xeon).", "RPBE single point on a slab in our DFT code, with a search for lower electronic states, 4 runs (92 to 97 atoms): 38 to 817 s each on 16 vCPUs (AMD EPYC, Intel Xeon).", "rev-vdW-DF2 force constants of an adsorbate by finite differences in our DFT code (97 atoms): 428 s on 16 vCPUs (AMD EPYC).", "rev-vdW-DF2 relaxation with a molecule's height held in our DFT code, with the learned potential PET-MAD choosing the steps, 2 runs (97 atoms): 385 to 792 s each on 16 vCPUs (AMD EPYC, Intel Xeon)."]}